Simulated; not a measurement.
{"formula": "KBi3O4I2", "space_group": "Amm2", "property": "electric field gradients and quadrupole couplings", "method": {"name": "r²SCAN", "program": "dft", "known_error": "In our tests on 74 crystals, 83 quadrupole couplings of various elements lay typically 10% from the measured ones, and within 25% four times in five, though small ones can be far off."}, "notes": ["The gradients are for atoms at rest. Vzz is the tensor's principal value of largest size. A coupling is the size of eQVzz/h, for the isotope's tabulated quadrupole moment Q (Stone, IAEA, INDC(NDS)-0833, 2021, and for Bi arXiv:2503.19488). A site's number counts its element's sites in the structure's order. The gradients are calculated with harder PAW data than usual, which can change the gradients at elements other than Bi by about a tenth.", "Spin–orbit coupling is left out, which can move the gradients at and beside Bi and I. In our tests it moved some heavy elements' by next to nothing, and Bi's in Bi₂Se₃ by over half.", "The remaining notes are on the crystal's structure and ground state.", "With spin–orbit coupling a gap in r²SCAN is usually too narrow, so it needn't be nearer the real one than the gap without."], "caution": "Some of these results are doubtful; see the notes after them.", "structure": {"cell": {"a": 5.727, "b": 5.721, "c": 13.949}, "sites": [["K", "2a", 0, 0, 0], ["Bi", "2a", 0, 0, 0.3078], ["Bi", "2b", 0.5, 0, 0.4611], ["Bi", "2b", 0.5, 0, 0.8076], ["O", "8f", 0.2631, 0.2363, 0.382], ["I", "2a", 0, 0, 0.6543], ["I", "2b", 0.5, 0, 0.1405]], "relaxed_in": "r²SCAN", "starting_structure": "a calculated one, made by putting other elements into a structure from the Materials Project or the Crystallography Open Database and relaxing it with the learned potential PET-OMat"}, "values": {"sites": {"K": {"Vzz_1e21_V_per_m2": 0.61, "asymmetry": 0.53, "isotope": "39K", "quadrupole_coupling_size_MHz": 0.882, "highest_NQR_line_MHz": 0.462}, "Bi1": {"Vzz_1e21_V_per_m2": -15.4, "asymmetry": 0.81, "Vzz_axis": "along c", "isotope": "209Bi", "quadrupole_coupling_size_MHz": 158, "highest_NQR_line_MHz": 24.8}, "Bi2": {"Vzz_1e21_V_per_m2": -40.2, "asymmetry": 0.01, "Vzz_axis": "along c", "isotope": "209Bi", "quadrupole_coupling_size_MHz": 411, "highest_NQR_line_MHz": 68.4}, "Bi3": {"Vzz_1e21_V_per_m2": -14.3, "asymmetry": 0.88, "Vzz_axis": "along c", "isotope": "209Bi", "quadrupole_coupling_size_MHz": 146, "highest_NQR_line_MHz": 22.6}, "O": {"Vzz_1e21_V_per_m2": -7.42, "asymmetry": 0.3, "isotope": "17O", "quadrupole_coupling_size_MHz": 4.6, "highest_NQR_line_MHz": 1.36}, "I1": {"Vzz_1e21_V_per_m2": 8.48, "asymmetry": 0.2, "isotope": "127I", "quadrupole_coupling_size_MHz": 141, "highest_NQR_line_MHz": 42.0}, "I2": {"Vzz_1e21_V_per_m2": 7.58, "asymmetry": 0.53, "isotope": "127I", "quadrupole_coupling_size_MHz": 126, "highest_NQR_line_MHz": 36.0}}}, "ground_state": {"method": "r²SCAN", "program": "dft", "energy_above_hull_meV_per_atom": 17, "magnetic_order": "none"}, "notes_on_the_results": {"notes": ["By Löwdin's projections, Bi1's p orbital along the axis of Vzz holds 0.66 electrons, and the two across it 0.55 each on average; Bi2's p orbital along the axis of Vzz holds 0.73 electrons, and the two across it 0.54 each on average; Bi3's p orbital along the axis of Vzz holds 0.66 electrons, and the two across it 0.55 each on average. These counts move charge from anions to cations, so they compare only between sites with like neighbours, and to about 0.03 electron. In our tests an imbalance of under 0.2 electron followed the gradient poorly.", "Where the asymmetry is near 1, Vzz's sign and axis say little.", "The remaining notes are on the crystal's structure and ground state.", "Another structure of this formula, one built by analogy with a form of LiBi₃O₄I₂, in space group Cmcm, lies 6 meV per atom below the crystal.", "Without spin–orbit coupling, a wide gap in r²SCAN of an oxide of Bi is typically within about 10% of the measured edge of absorption."]}, "run_times": {"this_property": ["r²SCAN single point with electric field gradients (10 atoms, 160 k-points, 800 eV cutoff): 54 s on 4 vCPUs (Intel Xeon).", "r²SCAN single point (10 atoms, 160 k-points): 42 s on 4 vCPUs (Intel Xeon).", "Together these used 6.4 vCPU-minutes."]}}